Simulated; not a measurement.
{"formula": "Sc3ZrB8", "space_group": "P6/mmm", "property": "Bader charges", "method": {"name": "r²SCAN, with Bader's analysis of the density", "program": "our DFT code", "known_error": "In our tests on over 100 crystals, our DFT code's and VASP's mean charges of an element differed by 0.01 e in the median, and by about 0.3 e at most, in perchlorates, where our DFT code's match a calculation with all the electrons."}, "notes": ["A Bader charge is not an oxidation state: in a salt it's usually smaller, and in an alloy it also counts how the atoms share the space.", "Our own script averages the atoms' charges, and gives any maximum of the density on a bond between two like atoms of a non-metal or metalloid to those atoms.", "Electrons between the atoms, as in an electride, count as an atom's unless the density has a maximum there."], "structure": {"cell": {"a": 3.145, "c": 14.168}, "sites": [["Sc", "1a", 0, 0, 0], ["Sc", "2e", 0, 0, 0.2491], ["Zr", "1b", 0, 0, 0.5], ["B", "4h", "1/3", "2/3", 0.1245], ["B", "4h", "1/3", "2/3", 0.3734]], "relaxed_in": "r²SCAN", "starting_structure": "a calculated one, made by putting other elements into a structure from the Materials Project or the Crystallography Open Database and relaxing it with the learned potential PET-OMat"}, "values": {"mean_charges_e": {"Sc": 1.6, "Zr": 1.66, "B": -0.81}, "mean_basin_volumes_Å3": {"Sc": 9.4, "Zr": 11.9, "B": 10.2}}, "ground_state": {"method": "r²SCAN", "program": "our DFT code", "energy_above_hull_meV_per_atom": 4, "magnetic_order": "none"}, "run_times": {"this_property": ["Our DFT code, r²SCAN single point with Bader charges (12 atoms, 1,024 k-points): 16 s on 4 vCPUs (AMD EPYC)."]}}